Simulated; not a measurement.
{"formula": "RuPd3Al4", "space_group": "P4/mmm", "property": "Mössbauer parameters", "of": {"nucleus": "99Ru"}, "method": {"name": "r²SCAN", "program": "dft", "known_error": "In our tests its isomer shifts missed 11 measured ones by 0.06 mm/s on average, of a range of 1.9."}, "notes": ["The parameters are for atoms at rest. Velocities are for the γ ray of 89.4 keV. The coupling is eQVzz, for the excited level's tabulated quadrupole moment Q of +231 mb (Stone, IAEA, INDC(NDS)-0833, 2021).", "The isomer shift is against Ru metal, from the density at the nucleus by a straight line that is fitted to the measured shifts of 11 sites. Four of those are complex ions, which we calculated in salts of our own choice. We haven't compared this nucleus's calculated couplings with measured ones."], "structure": {"cell": {"a": 3.024, "c": 12.196}, "sites": [["Ru", "1a", 0, 0, 0], ["Pd", "1b", 0, 0, 0.5], ["Pd", "2g", 0, 0, 0.2468], ["Al", "2h", 0.5, 0.5, 0.1144], ["Al", "2h", 0.5, 0.5, 0.3733]], "relaxed_in": "r²SCAN", "starting_structure": "a calculated one from the Alexandria database"}, "values": {"sites": {"Ru": {"isomer_shift_mm_per_s": -0.44, "quadrupole_coupling_mm_per_s": 0.41, "Vzz_1e21_V_per_m2": 5.23, "asymmetry": 0, "Vzz_axis": "along c"}}}, "ground_state": {"method": "r²SCAN", "program": "dft", "energy_above_hull_meV_per_atom": 30, "magnetic_order": "none"}, "notes_on_the_results": {"notes": ["By Löwdin's projections, Ru's d orbitals hold 7.71 electrons, and dxy + dx²−y² − (dxz + dyz)/2 − dz² is −0.08, with z along the axis of Vzz. These counts move charge from anions to cations, so they compare only between sites with like neighbours, and to about 0.03 electron. A positive imbalance makes Vzz more positive, but uneven p orbitals, which aren't counted, often outweigh it."]}, "run_times": {"this_property": ["r²SCAN single point with electric field gradients (8 atoms, 3,528 k-points): 9 s on 16 vCPUs (AMD EPYC).", "r²SCAN single point with electric field gradients (8 atoms, 1,734 k-points): 20 s on 4 vCPUs (AMD EPYC).", "r²SCAN single point (8 atoms, 768 k-points): 15 s on 4 vCPUs (AMD EPYC).", "Together these used 4.7 vCPU-minutes."]}}